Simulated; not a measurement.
{"formula": "CrF3", "space_group": "R-3c", "property": "band gap and magnetic moments under pressure", "method": {"name": "r²SCAN+U (U = 1 eV on Cr), from cells of slightly less and more volume with the shape and atoms relaxed, at 0 K", "program": "dft", "known_error": "In our tests of r²SCAN on nine mostly stiff crystals without moments, the gap's dE/d ln V was on average 1.0 eV from the measured one and its dE/dP 7 meV per GPa, though a soft crystal's error per GPa can be many times that, and those tests say nothing of a magnet's slopes."}, "notes": ["The remaining notes are on the crystal's structure and ground state.", "In our tests on five chlorides and bromides, the gap in r²SCAN with a U was up to 1.5 eV too narrow. We have tested no fluoride, whose gap may be several eV too narrow.", "r²SCAN+U can choose the wrong magnetic order, or give one to a crystal that really has none."], "caution": "The crystal's structure or ground state is in some doubt; see the notes after the results.", "structure": {"cell": {"a": 4.918, "c": 13.295}, "sites": [["Cr", "6b", 0, 0, 0], ["F", "18e", 0.3688, 0, 0.25]], "relaxed_in": "r²SCAN+U (U = 1 eV on Cr)", "starting_structure": "a measured one from the Crystallography Open Database"}, "values": {"gap_slope_with_pressure_meV_per_GPa": 38.0, "gap_slope_with_log_volume_eV": -1.47, "least_direct_gap_slope_with_log_volume_eV": -1.45, "log_moment_slope_with_log_volume": 0.01, "hydrostatic_bulk_modulus_GPa": 38.8}, "measured": ["The measured bulk modulus is 29.2 GPa (quoted by Gong et al., arXiv:2402.12574, 2024).", "Crystals usually soften as they warm, so a modulus that is measured at room temperature tends to lie below the true one at 0 K.", "Measured: bulk modulus 29.2 GPa (high-pressure neutron powder diffraction).", "Measured: bulk modulus 29.2 GPa."], "ground_state": {"method": "r²SCAN+U", "program": "dft", "energy_above_hull_meV_per_atom": 0, "band_gap_eV": 3.56, "magnetic_order": "antiferromagnetic"}, "notes_on_the_results": {"notes": ["With 2% less and more volume (steps of 0.02 in ln V), and the shape and atoms relaxed, in the same magnetic order, the pressure changes by +0.84 and −0.71 GPa, which is a bulk modulus of 38.8 GPa. Each 1% of volume changes a by 0.51% and c by −0.03%.", "The r²SCAN+U gap changes by +29 meV when squeezed and by −30 meV when stretched, so dE/d ln V is −1.47 eV and dE/dP is 38.0 meV per GPa.", "The least direct gap changes by +29 meV when squeezed and by −29 meV when stretched, so its dE/d ln V is −1.45 eV and its dE/dP is 37.3 meV per GPa.", "The integral of the spin density's size, which is 0.74 μB per atom, changes by −0.01% when squeezed and by +0.02% when stretched, so d ln m/d ln V is 0.01.", "The remaining notes are on the crystal's structure and ground state.", "In rougher runs, whose k-points may differ, another magnetic order has nearly the lowest one's energy, and a gap in r²SCAN+U that is about 0.5 eV narrower."]}, "run_times": {"this_property": ["r²SCAN+U relaxation in a fixed cell, 5 runs (8 atoms, 432 k-points, spin-polarised): from 13 s (1 step) to 48 s (3 steps) on 16 vCPUs (Intel Xeon), summing to 2.3 min.", "r²SCAN+U single point with band energies, 2 runs (8 atoms, 432 k-points, bands at 40 k-points, spin-polarised): 24 to 28 s each on 4 vCPUs (Intel Xeon 6975P-C).", "r²SCAN+U single point with band energies (8 atoms, 432 k-points, bands at 41 k-points, spin-polarised): 8 s on 16 vCPUs (Intel Xeon).", "Together these used 43 vCPU-minutes."]}}